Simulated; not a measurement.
{"formula": "HgSbAs", "space_group": "R3m", "property": "Bader charges", "method": {"name": "r²SCAN+rVV10, with Bader's analysis of the density", "program": "our DFT code", "known_error": "In our tests on over 100 crystals, our DFT code's and VASP's mean charges of an element differed by 0.01 e in the median, and by about 0.3 e at most, in perchlorates, where our DFT code's match a calculation with all the electrons."}, "notes": ["A Bader charge is not an oxidation state: in a salt it's usually smaller, and in an alloy it also counts how the atoms share the space.", "Our own script averages the atoms' charges, and gives any maximum of the density on a bond between two like atoms of a non-metal or metalloid to those atoms.", "Electrons between the atoms, as in an electride, count as an atom's unless the density has a maximum there.", "The values leave out spin–orbit coupling."], "caution": "The crystal's structure or ground state is in some doubt; see the notes after the results.", "values": {"mean_charges_e": {"Hg": -0.02, "Sb": 0.37, "As": -0.34}, "mean_basin_volumes_Å3": {"Hg": 32.5, "Sb": 28.3, "As": 25.3}}, "structure": {"cell": {"a": 3.865, "c": 19.98}, "sites": [["Hg", "3a", 0, 0, 0], ["Sb", "3a", 0, 0, 0.4699], ["As", "3a", 0, 0, 0.2113]], "relaxed_in": "r²SCAN+rVV10", "starting_structure": "a calculated one from the Alexandria database"}, "ground_state": {"method": "r²SCAN+rVV10", "program": "our DFT code", "energy_above_hull_meV_per_atom": 75, "magnetic_order": "none"}, "notes_on_the_results": {"notes": ["The remaining notes are on the crystal's structure and ground state.", "The crystal's strongest bonds, judged by their lengths, formed layers before its relaxation, and now form a three-dimensional network."]}, "run_times": {"this_property": ["Our DFT code, r²SCAN+rVV10 single point with Bader charges (3 atoms, 2,916 k-points): 45 s on 4 vCPUs (Intel Xeon)."]}}